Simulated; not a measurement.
{"formula": "FrZnBP2O8", "space_group": "P-1", "property": "orbital make-up of the electronic states", "method": {"name": "r²SCAN, with Löwdin's projections of the states", "program": "our DFT code", "known_error": "In our tests on 61 crystals, our DFT code and VASP agreed within 0.05 eV on a centre and 1 point on a share nine times in ten, but another choice of orbitals often changes a share by 10 to 60% of itself, and typically moves a centre by 0.1 eV, or by 0.3 for an early metal's d and 0.7 for a metal's p."}, "notes": ["Our DFT code projects the states on free atoms' orbitals, made orthogonal by Löwdin's method, and our own script averages over energy, so counts and shares are approximate.", "A shell's centre is the mean energy of the middle 80% of its filled states, over all its element's atoms, and its marks are the means around their 10% and 90% points. Its count includes its share of the bonds, so a formally empty shell has one too.", "What a shell has below the lowest energy that is counted, as in the 2s bands of N, O and F, is left out, so its count can be short.", "In our tests against measurement (in arXiv:1505.05245 and arXiv:2007.11150), r²SCAN put the d states of Zn and Cd 1.6 to 3.2 eV too high.", "Energies are from the valence-band top, and states are counted down to −12 eV, or −17 for Zn 3d. A shell may have gaps between its marks, so its centre is a mean and needn't be a level. Weight in a distant band can pull a mark far out, and the centre too.", "The shares of the highest filled and the lowest empty state are means over any states that are degenerate with them. Those within 0.3 eV can differ, since a flatter band nearby can outweigh that state.", "The values leave out spin–orbit coupling.", "The remaining notes are on the crystal's structure and ground state.", "Nearly all the compounds of Fr from which the hull is built are copies of like elements' compounds, so a missing competing phase is likelier than usual.", "The gap in r²SCAN is typically 20 to 30% too narrow, by our tests."], "caution": "Some of these results are doubtful; see the notes after them.", "structure": {"cell": {"a": 7.549, "b": 8.022, "c": 8.106, "alpha": 117.77, "beta": 103.14, "gamma": 104.85}, "sites": [["Fr", "2i", 0.2391, 0.355, 0.0961], ["Zn", "2i", 0.295, 0.7081, 0.7559], ["B", "2i", 0.2037, 0.9383, 0.4349], ["P", "2i", 0.06, 0.2311, 0.4434], ["P", "2i", 0.4599, 0.9078, 0.2306], ["O", "2i", 0.0455, 0.7641, 0.4105], ["O", "2i", 0.0805, 0.795, 0.7435], ["O", "2i", 0.1061, 0.0372, 0.356], ["O", "2i", 0.2516, 0.4281, 0.5626], ["O", "2i", 0.2981, 0.838, 0.3031], ["O", "2i", 0.3441, 0.0893, 0.6479], ["O", "2i", 0.3952, 0.7316, 0.0117], ["O", "2i", 0.4907, 0.1172, 0.2649]], "relaxed_in": "r²SCAN", "starting_structure": "a guess, made by putting other elements into another crystal's structure, with its cell estimated from like compounds, by learned potentials and a fit to DFT's volumes"}, "values": {"filled_shells": {"Zn 3d": {"electrons_per_atom": 9.9, "centre_eV": -3.52, "lower_mark_eV": -5.3, "upper_mark_eV": -1.3}, "B 2p": {"electrons_per_atom": 1.1, "centre_eV": -6.75, "lower_mark_eV": -8.9, "upper_mark_eV": -3.3}, "P 3p": {"electrons_per_atom": 1.1, "centre_eV": -5.28, "lower_mark_eV": -8.2, "upper_mark_eV": -2.2}, "O 2p": {"electrons_per_atom": 5.1, "centre_eV": -2.86, "lower_mark_eV": -7.2, "upper_mark_eV": -0.4}}, "shares_within_0.3_eV_of_the_valence_band_top_percent": {"O 2p": 90, "Zn 3d": 7, "the rest": 2}, "shares_within_0.3_eV_of_the_conduction_band_bottom_percent": {"O 2p": 5, "P 3p": 1, "the rest": 94}, "shares_of_the_highest_filled_state_percent": {"O 2p": 90, "Zn 3d": 8, "the rest": 2}, "shares_of_the_lowest_empty_state_percent": {"O 2p": 4, "the rest": 96}}, "ground_state": {"method": "r²SCAN", "program": "our DFT code", "energy_above_hull_meV_per_atom": 0, "magnetic_order": "none"}, "notes_on_the_results": {"notes": ["The rest of the states lies in shells that aren't named, such as most elements' outer s, or in no orbital, as between the atoms. At the conduction-band bottom it is so large that the named shells are a poor description. Most metals' empty p shells aren't projected on, so their neighbours' counts and shares take in part of that weight."]}, "run_times": {"this_property": ["Our DFT code, r²SCAN single point with density of states (26 atoms, 4×4×4 k-mesh, 9×9×9 k-mesh for the density of states): 2.1 min on 16 vCPUs (Intel Xeon)."]}}